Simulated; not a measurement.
{"film": "amorphous Ga–Zn oxide (Ga:Zn = 1:2)", "defect": "one added H", "method": "Plane-wave PAW DFT in VASP 6.6.1, with the potentials In_d, Ga_d_GW, Zn, O and H, at 450 eV, in a periodic amorphous cell of about 72 metal atoms, made self-consistent at the one k-point (¼, ¼, ¼). Each run begins with a rough one in PBEsol, which in a charged cell gives a BRMIX warning, as it starts from neutral atoms. Every run is a single point at a structure that r²SCAN relaxed in our DFT code, in a cell that a learned potential had quenched. A defect's structure is a minimum from a search about one site. It needn't be the lowest there, nor its charge the stable one. The cell has one defect for about 100 O, and a uniform background cancels any charge. Its O are matched to the perfect film's by the least movement, which also names any vacant site, and a distance from the defect is from the nearest of that site and its H. The O K edge is the absorption of X-rays by one O's 1s electron, in the dipole approximation, as the mean of three polarisations. The cell is made self-consistent, without spin, with a whole 1s electron or half of one taken from that O and from the cell, in the meta-GGA r²SCAN or LAK. With that density held, the empty levels are found at four special k-points. A line's energy is its level, plus the cost in total energy of the whole hole in the same functional, plus one constant for each method, which puts crystalline ZnO's highest peak at 537.6 eV, the median of seven published spectra, which span 1.1 eV. Lines are Gaussians, 1 eV wide at half height, and there are no vibrations or excitations of a second electron. Everything is for 528 to 548 eV. The edge is where the cross-section first reaches 0.25 Mb, the mean energy is weighted by it, and a peak is a maximum that stands out by 3% of the highest. An initial-state shift is the depth of r²SCAN's 1s level with no hole, less the mean in the perfect cell. For that, the levels of the half of the atoms that lie furthest from the defect are aligned with the perfect cell's. The O is the hydroxyl's, or at a vacancy the one within 4 Å whose level the vacancy changes most, up or down. It's compared with the O at the same site of the perfect film. A film's spectrum would be the mean over all its O. The initial-state shifts aren't corrected for the charged defect's periodic images or background. In, Ga and Zn count as bonded to O within 2.65, 2.35 and 2.5 Å, and to H within 2.45, 2.2 and 2.25, and H to O within 1.3.", "film's_making": "The film is modelled by 7 cubic, periodic and stoichiometric cells of 156 atoms, with no surface and no hydrogen of their own. A learned potential cooled each from a melt, at 30 K/ps from 1,900 to 700 K, at no pressure. Most compositions were cooled more slowly, but those like this one then tend to crystallise. 1 more of this film's cells was dropped for beginning to crystallise. r²SCAN relaxed the cells to zero pressure, though a cube keeps a shear stress of about 1 GPa, and aged them: it put a vacancy (neutral, and +2) or a proton at each O, or a hydride beside each metal atom, relaxed, undid that and relaxed again, and kept any form that was over 0.04 eV lower with no O–O or metal–metal bond. A wider search can still find lower ones. A sputtered or ALD film isn't made so, and its structure may differ.", "known_errors": "At three sites in r²SCAN with a whole hole, a 3×3×3 mesh in place of the four k-points changed the cross-section by 1% on average, and moved the edge and peaks by at most 0.1 eV, though a faint peak can come or go. No larger cell was tried, and no second code has repeated a spectrum.", "lab_check": "Six measured peaks of crystalline β-Ga₂O₃, In₂O₃ and Mg(OH)₂ were compared with our nearest ones. On the scale that we had fixed beforehand, from the highest peaks of ZnO and MgO, r²SCAN's with a whole hole were 1.0 eV off on average, or 30% of the peaks' spacing, which misses our bar of 15%. That matched different peaks of MgO, so after seeing the spectra we set the scale here on ZnO alone. On it the miss is 0.5 eV (15%) with a whole hole in either functional, which is no fresh test. Half a hole does as well on the oxides, but gives no separate first peak in the hydroxide. The heights weren't checked, and we found no measured spectrum of a film like these or of a defect.", "series": "O K edges: added H atoms in amorphous Ga–Zn oxide (Ga:Zn = 1:2)", "cell": {"name": "cell 3, site 128", "atoms_with_no_defect": "Ga24 Zn48 O84", "side_Å": 12.61, "film's_density_g/cm³": 5.14}, "charge": "+1", "hydrogen_is": "a hydroxyl", "atoms_within_4_Å_of_the_defect_or_described_below,_by_their_numbers_in_this_cell,_xyz_in_Å": "H 156: 0.00 0.00 0.00; O 117: -0.60 0.74 -0.20; O 148: 2.16 -0.50 -0.12; Zn 67: -0.09 0.80 -2.35; Ga 3: -2.46 0.53 -0.14; Zn 51: -0.09 2.47 0.81; O 80: -0.13 -1.14 -2.40; Zn 47: 2.42 0.52 1.49; O 87: 1.24 1.89 1.94; Zn 29: 2.05 -2.27 0.75; O 143: 1.67 1.53 -2.30; Ga 6: 2.83 0.27 -1.66; O 128: -2.93 -0.49 -1.54; O 94: -3.15 -0.13 1.39; O 130: -0.99 -1.60 2.99; O 91: 2.10 -1.19 2.66; O 127: -0.10 3.50 -0.79; Zn 53: -1.89 -2.00 -2.32; Ga 5: 1.38 -2.13 -2.60; O 106: 0.37 -3.56 1.16; O 104: -3.13 2.22 -0.43; O 81: 1.77 -3.24 -1.13; O 86: -1.58 1.92 -3.05", "O": "atom 117", "is": "a hydroxyl's O", "neighbours_(and_how_many_O_each_metal_has)": "Ga at 1.87 Å (4 O), Zn at 2.08 Å (4 O), Zn at 2.20 Å (4 O); H at 0.974 Å", "from_the_defect_Å": 0.97, "in_the_perfect_film": "Ga at 1.79 Å (4 O), Zn at 1.93 Å (4 O), Zn at 1.97 Å (4 O)", "moved_from_there_Å": 0.11, "initial-state_shift_in_r²SCAN_eV": 1.13, "of_which_the_change_from_the_perfect_film_eV": 2.06, "absorption_in_the_perfect_film": {"cross-section_in_Mb_at_every_0.5_eV_from_528_eV": {"r²SCAN, whole hole": "0.00 0.00 0.00 0.00 0.01 0.02 0.06 0.13 0.23 0.36 0.50 0.63 0.79 0.92 1.02 1.03 0.99 1.04 1.07 0.91 0.75 0.70 0.67 0.59 0.51 0.48 0.45 0.41 0.39 0.36 0.32 0.30 0.31 0.30 0.29 0.30 0.30 0.31 0.32 0.35 0.39", "r²SCAN, half a hole": "0.00 0.00 0.00 0.01 0.02 0.04 0.09 0.14 0.21 0.29 0.39 0.53 0.67 0.83 0.95 0.92 0.97 1.17 1.27 1.21 1.11 1.01 0.89 0.79 0.71 0.66 0.61 0.58 0.52 0.44 0.40 0.40 0.38 0.36 0.35 0.35 0.35 0.35 0.37 0.40 0.41", "LAK, whole hole": "0.00 0.00 0.00 0.00 0.01 0.03 0.08 0.15 0.24 0.37 0.49 0.64 0.81 0.93 0.98 0.97 0.98 1.05 1.02 0.86 0.73 0.67 0.63 0.55 0.49 0.46 0.44 0.39 0.37 0.33 0.30 0.29 0.30 0.29 0.28 0.29 0.30 0.31 0.31 0.34 0.38"}, "peaks_in_eV_(and_Mb)": {"r²SCAN, whole hole": "535.3 (1.04), 536.8 (1.08)", "r²SCAN, half a hole": "537.0 (1.27)", "LAK, whole hole": "536.7 (1.06)"}, "edge_eV": {"r²SCAN, whole hole": 532.09, "r²SCAN, half a hole": 532.26, "LAK, whole hole": 532.03}, "mean_energy_eV": {"r²SCAN, whole hole": 538.41, "r²SCAN, half a hole": 538.82, "LAK, whole hole": 538.35}}, "absorption_with_the_defect": {"cross-section_in_Mb_at_every_0.5_eV_from_528_eV": {"r²SCAN, whole hole": "0.00 0.00 0.00 0.00 0.00 0.00 0.00 0.00 0.00 0.00 0.03 0.10 0.20 0.36 0.59 0.85 1.12 1.38 1.44 1.33 1.19 1.11 1.13 1.14 1.04 0.93 0.74 0.57 0.47 0.41 0.39 0.36 0.34 0.33 0.29 0.27 0.28 0.30 0.30 0.31 0.33", "r²SCAN, half a hole": "0.00 0.00 0.00 0.00 0.00 0.00 0.00 0.00 0.00 0.01 0.03 0.06 0.13 0.22 0.36 0.51 0.67 0.81 0.96 1.11 1.20 1.27 1.36 1.38 1.47 1.51 1.25 0.96 0.77 0.65 0.55 0.50 0.49 0.44 0.36 0.35 0.38 0.38 0.38 0.39 0.40", "LAK, whole hole": "0.00 0.00 0.00 0.00 0.00 0.00 0.00 0.00 0.00 0.01 0.06 0.16 0.28 0.42 0.62 0.86 1.10 1.29 1.30 1.22 1.14 1.08 1.11 1.12 1.05 0.92 0.70 0.54 0.45 0.39 0.38 0.36 0.34 0.32 0.29 0.27 0.27 0.29 0.30 0.30 0.31"}, "peaks_in_eV_(and_Mb)": {"r²SCAN, whole hole": "536.8 (1.45), 539.3 (1.15)", "r²SCAN, half a hole": "540.3 (1.53)", "LAK, whole hole": "536.7 (1.32), 539.3 (1.13)"}, "edge_eV": {"r²SCAN, whole hole": 534.17, "r²SCAN, half a hole": 534.61, "LAK, whole hole": 533.88}, "mean_energy_eV": {"r²SCAN, whole hole": 539.39, "r²SCAN, half a hole": 540.26, "LAK, whole hole": 539.33}}, "change_from_the_perfect_film_eV": {"edge": {"r²SCAN, whole hole": 2.08, "r²SCAN, half a hole": 2.35, "LAK, whole hole": 1.85}, "mean energy": {"r²SCAN, whole hole": 0.99, "r²SCAN, half a hole": 1.44, "LAK, whole hole": 0.98}}, "run_times": ["r²SCAN ground state, with core levels and field gradients, in VASP, 2 runs (156 to 157 atoms): 485 to 629 s each on 16 vCPUs (AMD EPYC).", "r²SCAN single point with a core hole, and its absorption at that density, in VASP, 2 runs (156 to 157 atoms): 2,441 to 2,929 s each on 16 vCPUs (AMD EPYC).", "r²SCAN single point with half a core hole, and its absorption at that density, in VASP, 2 runs (156 to 157 atoms): 1,278 to 2,044 s each on 16 vCPUs (AMD EPYC, Intel Xeon).", "LAK single point with a core hole, and its absorption at that density, in VASP, 2 runs (156 to 157 atoms): 1,619 to 2,226 s each on 16 vCPUs (AMD EPYC).", "LAK ground state, with core levels and field gradients, in VASP, 2 runs (156 to 157 atoms): 611 to 650 s each on 16 vCPUs (Intel Xeon)."]}